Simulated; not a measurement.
{"formula": "SrCaO2", "space_group": "I4_1/amd", "property": "point defect", "of": {"defect": "Li on Ca's site"}, "method": {"name": "r²SCAN supercell at one k-point, searched from several starting structures in PBEsol, corrected for its size, and set against HSE06's band edges", "program": "VASP 6.6.1, with our DFT code for the band edges and the permittivity, and pydefect 0.10.1 for the correction", "known_error": "Twenty-four acceptors' levels were 0.26 eV from measured ones on average, and mostly too deep, and localised holes were up to 0.8 eV too deep; formation energies were 0.5 eV off for Schottky and Frenkel pairs, nearly all in halides, and a like calculation of neutral oxygen vacancies was 0.8 eV off."}, "notes": ["Charges from +1 to −1 were calculated, in a supercell of 64 atoms whose images lie 10.0 Å apart. There, at one mean-value k-point, away from Γ, VASP relaxed ten defect structures with PBEsol, and then, with r²SCAN, the best at each charge that the defect held. A relaxation stops, often at its first step in the second functional, once it is predicted to gain under 4 meV more in the first or 8 meV in the second, and that gain is counted. One that runs out of steps may have up to 50 meV left. The size correction (after Kumagai and Oba) uses a static permittivity of 16 to 22 by axis.", "This Li has no valence electron left to give once the defect's charge is −1, so at +1 the further holes are on the host's atoms. Only the nearest neighbours are listed, so longer bonds may be left out. HSE06 often makes so wide a gap too narrow, by a few tenths of an eV or, in the widest, by over 2 eV, so levels may lie further from one edge or both than is given, and one just inside the true gap may be missed. The edges' error also passes into the formation energies of charged states, and of those with a shallow or localised carrier.", "The remaining notes are on the crystal's structure and ground state.", "The gap in r²SCAN is typically 20 to 30% too narrow, by our tests."], "caution": "Some of these results are doubtful; see the notes after them.", "structure": {"origin_choice": 2, "cell": {"a": 5, "c": 9.926}, "sites": [["Sr", "4a", 0, 0.75, 0.125], ["Ca", "4b", 0, 0.25, 0.375], ["O", "8e", 0, 0.25, 0.1351]], "relaxed_in": "r²SCAN", "starting_structure": "a calculated one from the Alexandria database"}, "values": {"host_band_gap_eV": 5.02, "stable_charges": [1, 0, -1], "transition_levels": [{"charges": "+1/0", "above_valence_band_eV": null, "below_conduction_band_eV": null}, {"charges": "0/-1", "above_valence_band_eV": 0.86, "below_conduction_band_eV": 4.15, "kind": "hole localised at the defect"}], "formation_energy_with_fermi_level_at_valence_band_top_eV": {"+1": 1.48, "0": 1.62, "-1": 2.49}, "formation_energy_with_fermi_level_in_mid_gap_eV": -0.02, "growth_for_these_energies": {"favours_the_defect": "most", "chemical_potentials_from_elements_at_0_K_eV": {"Li": -2.42, "Ca": -5.34}, "in_equilibrium_with": ["the phases into which the crystal would decompose, in its place", "O₂ gas at 1000 K and 1 bar", "solid CaO from the Materials Project", "solid Li₂O from the Materials Project"]}, "unpaired_electrons": {"+1": 0, "0": 1, "-1": 0}, "capture_of_a_carrier": {"charge_before": 0, "captures": "electron", "zero_phonon_line_eV": 4.15, "relaxation_energy_eV": 0.86, "mean_phonon_energy_meV": 45, "huang_rhys_factor": 19.0, "classical_barrier_to_nonradiative_capture_eV": 3.15, "emission_peak_if_radiative_eV": 3.29, "emission_width_at_300_K_eV": 0.55}}, "ground_state": {"method": "r²SCAN", "program": "our DFT code", "energy_above_hull_meV_per_atom": 35, "magnetic_order": "none"}, "notes_on_the_results": {"notes": ["Aligned by the mean electrostatic potential, HSE06's valence-band top lies 0.73 eV below r²SCAN's, and its conduction-band bottom 0.35 eV above r²SCAN's, whose gap is 3.94 eV with the supercell's settings. Unless it is said below, a deep level stays put while those edges move, so its depth changes by that edge's shift.", "The level (+1/0) isn't settled, since if the localised hole comes out too deep, it comes out too near the valence band. The crossing (+1/−1) doesn't depend on that, and lies 0.50 eV above the valence-band top. At the level (0/−1) the hole is localised on a single O (one with 2 Ca, 1 Li and 3 Sr neighbours). Its energy is taken from the orbital that it empties, in the distorted cell with that orbital filled, since r²SCAN would spread it out, and moves with the valence-band top from r²SCAN to HSE06.", "At a charge of −1, it has 3 O at 2.16 to 2.20 Å, where Ca had 6 O at 2.38 to 2.50 Å (of which 3 O are now 2.80 to 3.11 Å away), and lies 0.5 Å off the site. At a charge of +1, it has 5 O at 2.02 to 2.64 Å, where Ca had 6 O at 2.38 to 2.50 Å (of which 1 O is now 2.75 Å away), and lies 0.3 Å off the site, and 2 O atoms have moved 0.9 to 1.0 Å towards the defect's site, and two O have formed a bond of 1.54 Å. At a charge of 0 the defect has the localised hole. 74% of its orbital is on one O, with 12% on another O, 5.0 Å away. The first O's bond to Li, of 2.16 Å, lengthens by 0.37 Å, its 2 bonds to Ca, of 2.47 to 2.51 Å, lengthen by 0.11 Å, and its 3 bonds to Sr, of 2.48 to 2.58 Å, lengthen by between 0.03 and 0.12 Å.", "These energies put the crystal 35 meV per atom above its competing phases of other formulas, so it is taken as level with them, which narrows the chemical potentials' range or fixes them.", "At a charge of 0 the defect can capture an electron from the conduction-band bottom, which frees 4.15 eV. The atoms then move, by 2.0 amu^½ Å in mass-weighted distance, and give 0.86 eV to phonons, so the emission peaks at 3.29 eV. Of that relaxation, 0.41 eV is the correction for the cell's size, mostly for the ions' polarisation beyond it. The motion and its forces are only those within the cell. By the forces that set off that motion, the phonons' mean energy is 45 meV, and so the Huang–Rhys factor is 19. That makes the band 0.46 eV wide at half its height in the cold, and 0.55 eV at 300 K. The two states' parabolas cross 3.2 eV up, which is the classical barrier to capture without light. Any error in HSE06's gap passes into these energies. Stiff modes rule the phonons' mean energy, so the Huang–Rhys factor is a lower bound. In our tests in GaN, this method's emission peaks were 0.15 to 0.9 eV too low.", "By this method a hole also traps itself in the perfect crystal, by 0.45 eV, so no more than the rest of its depth binds it to the defect.", "These numbers aren't settled, and are only for information. Counted from the valence-band top, the runs put the level (+1/0) at 0.14 eV.", "O₂ is taken as no richer than at 1000 K and 1 bar, and all else is at 0 K. With the Fermi level less than 2.53 eV below the conduction-band bottom its energy is below zero, so it would form until it had pushed the Fermi level back.", "The remaining notes are on the crystal's structure and ground state.", "Another structure of this formula, one from Alexandria in space group R-3m, lies 6 meV per atom below the crystal."]}, "run_times": {"this_property": ["Our DFT code, r²SCAN single point (8 atoms, 75 k-points): 4 s on 4 vCPUs (AMD EPYC).", "Our DFT code, HSE06 single point with band energies (8 atoms, 75 k-points, bands at 1 k-point): 17 s on 16 vCPUs (AMD EPYC).", "Our DFT code, r²SCAN single point with band energies (8 atoms, 147 k-points, bands at 4 k-points): 5 s on 4 vCPUs (AMD EPYC).", "Our DFT code, r²SCAN DFPT Γ-point phonons, permittivity and Born charges with their ground state (8 atoms, 75 k-points, further k-points of its own for the field's response): 26 s on 4 vCPUs (AMD EPYC).", "pydefect, finite-size charge corrections, 19 runs: 2 to 5 s each on 4 vCPUs (AMD EPYC), summing to 53 s.", "Its runs, timed or not, include those on the perfect crystal, and any on an element, but not those behind its hull of competing phases."]}}